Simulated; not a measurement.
{"formula": "BeIBr", "space_group": "Ima2", "property": "relaxed structure and formation energy", "method": {"name": "r²SCAN+rVV10", "program": "our DFT code", "known_error": "On crystals of molecules or chains in our tests, it missed measured formation enthalpies by 0.07 eV per atom and volumes by 3% on average. Its competing phases and elements may have used any of our builds. Put on one zero, their energies agreed within 0.13 meV per atom in nine of ten, but about one magnetic run in fifty ended in another state."}, "notes": ["A learned potential took the relaxation's first steps, and DFT finished it. No distortion of lower symmetry was looked for, except any that an order of spins or orbitals brings, so the crystal may be unstable against one.", "The values with spin–orbit coupling rest on a further run, with no atom moved. All the others leave it out. In our tests on six compounds, our DFT code and VASP differed by 0.01 eV per atom on average in the coupling's effect on the formation energy.", "The hull is built from a list of measured and predicted phases of these elements, in the same method. Most of those were relaxed by a learned potential and then loosely by DFT, which in a few left the potential's cell as it was.", "The formation energy is relative to hcp Be, solid I₂ and solid Br₂.", "Our list of phases has no other structure of this formula, so none was compared.", "The gap of a halide in r²SCAN+rVV10 is typically 25 to 35% too narrow, by our tests.", "With spin–orbit coupling a gap in r²SCAN+rVV10 is usually too narrow, so it needn't be nearer the real one than the gap without."], "structure": {"cell": {"a": 5.705, "b": 11.226, "c": 5.799}, "sites": [["Be", "4a", 0, 0, 0], ["I", "4b", 0.25, 0.1246, 0.2348], ["Br", "4b", 0.25, 0.6028, 0.2932]], "relaxed_in": "r²SCAN+rVV10", "before_relaxation": {"source": "a calculated one from the Open Quantum Materials Database", "space_group": "Ima2", "cell": {"a": 5.807, "b": 11.941, "c": 6.329}, "sites": [["Be", "4a", 0, 0, 0], ["I", "4b", 0.25, 0.1185, 0.2106], ["Br", "4b", 0.25, 0.5941, 0.3087]]}}, "values": {"formation_energy_eV_per_atom": -0.876, "energy_above_hull_meV_per_atom": 17, "cohesive_energy_eV_per_atom": 3.15, "band_gap_eV": 4.9, "gap_is_direct": false, "least_direct_gap_eV": 5.04, "density_g_per_cm3": 3.86, "volume_Å3_per_atom": 30.95, "magnetic_order": "none", "formation_energy_with_spin_orbit_eV_per_atom": -0.864, "band_gap_with_spin_orbit_eV": 4.72, "least_direct_gap_with_spin_orbit_eV": 4.83, "dimensions_of_bonding": 1, "is_polar": true, "nearest_neighbours_Å": {"Be–Br": 2.19, "Be–I": 2.42}, "neighbours": {"Be": "2 Br at 2.19 Å (114° apart) and 2 I at 2.42 Å [BeBr₂I₂ tetrahedron, angles 103 to 114°]", "I": "2 Be at 2.42 Å (72° apart)", "Br": "2 Be at 2.19 Å (81° apart)"}, "shortest_distances_of_other_pairs_Å": {"Be–Be": 2.85}, "lowest_mixture_of_other_formulas": [{"formula": "BeBr2", "space_group": "Ibam", "share_of_atoms": 0.5, "formation_energy_eV_per_atom": -1.137, "structure_is_from": "the Materials Project"}, {"formula": "BeI2", "space_group": "I4_1/acd", "share_of_atoms": 0.5, "formation_energy_eV_per_atom": -0.65, "structure_is_from": "the Materials Project"}], "energy_above_that_mixture_meV_per_atom": 17}, "notes_on_the_results": {"notes": ["Through its 2 I and 2 Br, Be shares edges with 2 Be.", "The strongest bonds, judged by their lengths, form chains, and the shortest contact between those is I–I at 4.04 Å.", "No moments survive from a start with parallel spins.", "The band gap is indirect, from the zone-boundary point k = (0, 0.5, 0.5) to a point near k = (0.2, 1, 0). The least direct gap lies at Γ. Here k is in the reciprocal axes of the conventional cell."]}, "run_times": {"relaxation_and_ground_state": ["The learned potential PET-MAD, first guess at the structure, which DFT may not use (6 atoms): 12 s on 4 vCPUs (Intel Xeon).", "Our DFT code, r²SCAN+rVV10 single point, 2 runs (6 atoms): 5 s (32 k-points) and 10 s (48 k-points, spin-polarised) on 4 vCPUs (Intel Xeon).", "Our DFT code, r²SCAN+rVV10 relaxation (6 atoms, 48 k-points, 8 steps): 14 s on 4 vCPUs (Intel Xeon).", "Our DFT code, r²SCAN+rVV10 relaxation (6 atoms, 200 k-points, 2 steps): 6 s on 16 vCPUs (AMD EPYC).", "Our DFT code, r²SCAN+rVV10 single point with band energies, 2 runs (6 atoms, 48 k-points): 10 s (bands at 26 k-points) and 12 s (bands at 77 k-points) on 4 vCPUs (Intel Xeon).", "Our DFT code, r²SCAN+rVV10+SOC single point with band energies (6 atoms, 32 k-points, bands at 9 k-points): 12 s on 4 vCPUs (Intel Xeon).", "Our DFT code, r²SCAN+rVV10+SOC single point with band energies (6 atoms, 32 k-points, with a search for the band edges over many further k-points): 10 s on 16 vCPUs (AMD EPYC).", "Together these used 9.3 vCPU-minutes."]}}